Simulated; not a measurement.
{"step": "MoH(NH2)Cp2* → Mo(NH2)Cp2* + H*", "abbreviations": {"Cp": "cyclopentadienyl, C5H5"}, "face": "β-Mo₂N(001)", "about": "Part of a network of reactions for the thermal atomic layer deposition of Mo2N on itself. The slab was cut from the crystal at rev-vdW-DF2's lattice (a = 4.244, c = 7.987 Å), and is 10.3 Å thick, with its lowest 67% of atoms held and Mo and N outermost. In rev-vdW-DF2 it had the lowest surface energy of 12 endings with the film's own formula, of 8 low-index faces that aren't polar, each in its smallest cell. In rev-vdW-DF2's tests of this slab with Cl, CO and an adatom, a finer k-mesh than the energies' moved an energy of adsorption by up to 0.03 eV (1.3%), a wider cell (where the site was the same) by 0.01 eV (0.4%), and more held layers by 0.01 eV (0.6%), where the percentages are of those energies' mean size. In rev-vdW-DF2 3.5% of the bulk crystal's phonon modes are imaginary, down to 125i cm⁻¹, so it may distort, though this slab didn't. By that functional's static energies this ending would take up more N wherever the film is stable, so a lone fragment here binds to a face that would probably be partly covered. Vibrations are taken on a rigid slab, so by the reduced mass the stretch of a bond to one of its N, other than H's, can be a quarter or more too low. The film is taken to be this form of the crystal, though it may grow in another, or be amorphous.", "method": "Plane-wave PAW DFT in our DFT code. rev-vdW-DF2 made the structures and vibrations, from starts that learned potentials proposed, and r²SCAN+rVV10, optB88-vdW and RPBE are single points on those structures. optB88-vdW is close kin to rev-vdW-DF2, so their agreement shows little, and RPBE has no dispersion, so it binds large fragments too weakly. A star marks what is adsorbed. Each fragment is alone in its cell on a clean face, where a film that grows is crowded and rough. Energies are electronic, with no zero-point energy unless they say so. The slab is Mo108N54, with its lowest 108 atoms held, in a cell of 1.62 nm² by 27.5 Å, with a dipole correction. Its k-mesh is 2×2 shifted for structures and 2×2 shifted for energies, which are extrapolated from a Gaussian smearing of 0.2 eV. Each energy had a search for lower electronic states. rev-vdW-DF2's also tested for a magnet, and the other methods have spin only where it found one. Wavenumbers are with the slab held still, so by the reduced mass the stretch of a bond to one of its atoms is too low, by up to about half where that atom is much the lighter. Reactants and products are each at their lowest found, and apart, from runs that aren't among those timed here. Atoms count as bonded within 1.22 times the sum of their covalent radii plus 0.1 Å, and hollows of different stacking aren't told apart.", "search": "The learned potential PET-MAD began 18 scans and 40 guesses with the bonds half made, and refined the lowest, which it also tried at 24 other places. Another learned potential climbed from 32 copies of the lowest tops. DFT tried 4 of the lowest paths, and a lower one may exist. Moves between sites and conformers are taken to be faster than the step. One calculator jumped between all these structures, which is the likely cause of any warning on its trajectory's energy.", "known_errors": ["Against 15 barriers of small molecules on Ru, Rh, Ir and NiAl, derived from measurements (three are those of functionals that match molecular beams, one of them RPBE), the mean absolute error was 0.41 eV (46% of the mean size) in rev-vdW-DF2, 0.50 (55%) in r²SCAN+rVV10, 0.35 (39%) in optB88-vdW and 0.16 (18%) in RPBE. On average rev-vdW-DF2 put the 7 from the gas 0.56 eV (77%) too low, the 5 splittings on the surface 0.29 eV (31%) too low and the 3 recombinations 0.28 eV (22%) too high. In rev-vdW-DF2, 29 differences between them of over 0.2 eV (0.87 on average) were 58% off, and 86% had the right sign. So rev-vdW-DF2 missed our pass mark (0.2 eV and 25%, with differences under 50% off and 85% right in sign). RPBE met it. Trends between faces are barely tested. No measured case had a halogen, a precursor or a large ligand, or was on Mo or a silicide.", "In all 26 whole reactions that were checked against tabulated enthalpies (of metal halides, carbonyls and RuO₄), all four methods put the way from the gaseous precursor to the film too far uphill, by a mean 1.6 to 1.9 eV a molecule (47% to 57% of the mean size). Their spread doesn't show this error, and how it's shared among the steps is unknown.", "A random 162 steps were searched again on PET-MAD alone, about three times as hard and from another seed. In rev-vdW-DF2 its top was over 0.1 eV lower (about 14% of a typical barrier) in 24, and that much higher in 11. Only 10 of the lower ones were converged saddles that lead to the products, and those were at most 0.5 eV lower.", "As a test of the program alone, VASP made r²SCAN+rVV10 single points on the same structures for 1099 steps of smaller fragments without spin. Its barriers differed from our DFT code's by a mean 0.004 eV (0.6% of their mean size), and by at most 0.03."], "outcome": "The top is a saddle that was converged on DFT's forces, with a negative curvature along its mode. DFT relaxations from its two sides gave the structures before and after it. Those could stop at 0.05 eV/Å, so either may be a shelf and no true minimum.", "top_above_the_reactants_eV": {"rev-vdW-DF2": 0.46, "r²SCAN+rVV10": 0.45, "optB88-vdW": 0.43, "RPBE": 0.49, "range": "0.06 eV, 13% of their mean size (0.03 eV without RPBE)"}, "reaction_energy_eV": {"rev-vdW-DF2": 0.05, "r²SCAN+rVV10": 0.1, "optB88-vdW": 0.07, "RPBE": 0.08, "range": "0.05 eV, of values near zero (0.05 eV without RPBE)", "signs": "agree"}, "rates": {"about": "By transition-state theory, at kT/h over the highest in free energy of the top and the two sides, with no tunnelling, diffusion or count of equivalent paths. Where two fragments meet, a constant is per site, and is to be multiplied by both coverages. The adsorbate's atoms vibrate harmonically on a rigid slab, with imaginary modes and those under 50 cm⁻¹ raised to that, which understates the entropy of what is loosely bound.", "°C": [200, 300, 400], "forward": {"rev-vdW-DF2_zero_point_change_to_the_top_eV": -0.08, "rev-vdW-DF2_prefactor_over_the_top_at_300_°C_per_s": "5.2e+12", "log10_rate_constant_per_s": {"rev-vdW-DF2": [8.5, 9.3, 9.9], "r²SCAN+rVV10": [8.7, 9.5, 10.0], "optB88-vdW": [8.9, 9.6, 10.1], "RPBE": [8.2, 9.1, 9.7], "range": [0.7, 0.5, 0.4], "range_without_RPBE": [0.4, 0.3, 0.2]}}, "backward": {"rev-vdW-DF2_zero_point_change_to_the_top_eV": -0.03, "rev-vdW-DF2_prefactor_over_the_top_at_300_°C_per_s": "1.1e+13", "log10_rate_constant_per_s": {"rev-vdW-DF2": [8.9, 9.7, 10.2], "r²SCAN+rVV10": [9.5, 10.2, 10.7], "optB88-vdW": [9.4, 10.1, 10.6], "RPBE": [8.9, 9.7, 10.2], "range": [0.6, 0.5, 0.5], "range_without_RPBE": [0.6, 0.5, 0.5]}}}, "in_rev-vdW-DF2": {"apart": {"MoH(NH2)Cp2*": "Mo to 4 Mo; C to 1 Mo (×2); C to 2 Mo (×2); H to 1 Mo (×2); N to 1 Mo", "Mo(NH2)Cp2*": "Mo to 3 Mo and 1 N; C to 1 Mo (×2); C to 2 Mo (×2); H to 1 Mo (×2); N to 1 Mo", "H*": "H to 4 Mo"}, "along_the_path": {"before": {"eV_against_the_top_on_the_structures_mesh": -0.44, "parting_Mo1–H22_Å": 1.81, "bonded": "Mo to 4 Mo; C to 2 Mo (×2); H to 1 Mo (×2); C to 1 Mo (×2); N to 1 Mo"}, "top": {"eV_against_the_top_on_the_structures_mesh": 0.0, "parting_Mo1–H22_Å": 3.0, "bonded": "Mo to 4 Mo; C to 1 Mo (×3); C to 2 Mo (×2); H to 1 Mo; N to 1 Mo"}, "after": {"eV_against_the_top_on_the_structures_mesh": -0.2, "parting_Mo1–H22_Å": 3.95, "bonded": "Mo to 4 Mo; C to 1 Mo (×3); C to 2 Mo (×2); H to 2 Mo; N to 1 Mo"}}, "at_the_top": {"bonds_to_the_slab_Å": {"Mo1–Mo(s)": [2.81, 2.91, 2.94, 3.03], "C4–Mo(s)": [2.67], "C12–Mo(s)": [2.36, 2.41], "C14–Mo(s)": [2.39], "C18–Mo(s)": [2.28], "C20–Mo(s)": [2.36, 2.37], "H22–Mo(s)": [1.78], "N23–Mo(s)": [2.12]}, "own_bonds_Å": {"Mo1–C2": 2.24, "Mo1–C4": 2.29, "C2–C4": 1.44, "Mo1–C6": 2.38, "C4–C6": 1.44, "Mo1–C8": 2.36, "C6–C8": 1.41, "Mo1–C10": 2.27, "C2–C10": 1.44, "C8–C10": 1.43, "C12–C14": 1.47, "C14–C16": 1.39, "Mo1–C18": 2.5, "C16–C18": 1.45, "Mo1–H19": 2.06, "C12–C20": 1.48, "C18–C20": 1.51, "Mo1–N23": 2.15}, "bader_charge_e": -1.33, "bader_charges_e": {"Mo1": 0.93, "C2": -0.14, "C4": -0.22, "C6": -0.1, "C8": -0.12, "C10": -0.15, "C12": -0.26, "C14": -0.18, "C16": -0.01, "C18": -0.28, "C20": -0.29, "N23": -1.13}, "work_function_eV": {"clean": 4.16, "with_it": 3.55}, "d_band_centre_of_the_bonded_atoms_when_clean_eV": -0.32, "largest_move_of_a_slab_atom_Å": 0.26, "wavenumbers_cm-1": "242i 64 78 101 115 145 152 161 186 229 245 265 279 310 326 338 362 435 493 512 544 559 566 610 663 691 738 747 770 777 787 788 803 807 809 815 828 862 867 880 904 925 962 967 985 1010 1024 1028 1046 1057 1090 1150 1167 1227 1233 1323 1327 1340 1388 1406 1409 1510 1603 2594 2603 2654 2902 3101 3110 3118 3125 3142 3166 3268 3421", "structure_Å": "Mo1 0.00 0.00 1.85; C2 1.69 -0.77 3.10; H3 2.08 -1.78 2.98; C4 2.19 0.39 2.41; H5 3.14 0.42 1.85; C6 1.48 1.54 2.92; H7 1.62 2.56 2.60; C8 0.54 1.09 3.87; H9 -0.18 1.72 4.40; C10 0.65 -0.33 4.00; H11 0.09 -0.96 4.69; C12 -4.80 0.58 1.53; H13 -5.83 0.23 1.83; C14 -4.32 1.80 2.19; H15 -4.95 2.61 2.56; C16 -2.97 1.63 2.49; H17 -2.34 2.38 2.97; C18 -2.47 0.35 2.04; H19 -1.82 -0.20 2.79; C20 -3.67 -0.38 1.49; H21 -3.84 -1.42 1.90; H22 -0.31 2.95 1.43; N23 -0.46 -2.10 1.89; H24 0.12 -2.66 2.51; H25 -1.43 -2.41 2.02; Mo(s) -2.10 0.15 -0.20; Mo(s) 2.01 0.14 -0.25; Mo(s) 0.01 2.25 -0.18; Mo(s) 0.07 -1.96 -0.16; Mo(s) -6.31 0.14 -0.29; Mo(s) -4.34 2.15 -0.17; Mo(s) -4.25 -1.90 -0.24"}}, "notes": ["Whatever has over nine atoms other than H is in a wider cell than the rest. Each energy is taken against its own cell's clean slab."], "doubts": ["Some of these results are doubtful; see the notes after them."], "notes_on_the_results": {"doubts": ["MoH(NH2)Cp2* has a ring that lies on the slab, and holds its Mo by only one carbon, so it's well on the way to splitting.", "Mo(NH2)Cp2* has a ring that lies on the slab, and holds its Mo by only one carbon, so it's well on the way to splitting."]}, "run_times": ["a search for a fragment's poses with the learned potential PET-MAD (187 atoms): 1,698 s on 16 vCPUs (AMD EPYC).", "a search for a step's saddles with the learned potential PET-MAD (187 atoms): 1,550 s on 16 vCPUs (AMD EPYC).", "rev-vdW-DF2 search for a saddle and its ends in our DFT code, with the learned potential PET-MAD choosing the steps, 2 runs (187 atoms): 1,680 to 3,514 s each on 16 vCPUs (AMD EPYC).", "rev-vdW-DF2 relaxation of a slab in our DFT code (162 atoms): 446 s on 16 vCPUs (Intel Xeon).", "rev-vdW-DF2 single point on a slab in our DFT code, with a search for lower electronic states, 3 runs (162 to 187 atoms): 73 to 807 s each on 16 vCPUs (AMD EPYC, Intel Xeon).", "r²SCAN+rVV10 single point on a slab in our DFT code, with a search for lower electronic states, 2 runs (162 to 187 atoms): 221 to 229 s each on 16 vCPUs (AMD EPYC).", "optB88-vdW single point on a slab in our DFT code, with a search for lower electronic states, 2 runs (162 to 187 atoms): 88 to 113 s each on 16 vCPUs (AMD EPYC, Intel Xeon).", "RPBE single point on a slab in our DFT code, with a search for lower electronic states, 2 runs (162 to 187 atoms): 68 to 133 s each on 16 vCPUs (AMD EPYC).", "searches for saddles and their ends with a learned potential, and not DFT (187 atoms): 39 s on one shared H100.", "rev-vdW-DF2 force constants of an adsorbate by finite differences in our DFT code, 5 runs (187 atoms): 1,729 to 2,217 s each on 16 vCPUs (AMD EPYC, Intel Xeon)."]}